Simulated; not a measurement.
{"formula": "Li7NbO6", "space_group": "R3", "property": "Seebeck coefficient against doping and temperature", "of": {"carriers": "holes"}, "method": {"name": "Boltzmann equation at a constant relaxation time, on HSE06's bands with spin–orbit coupling, as our own script fitted them to its levels and r²SCAN's", "program": "The DFT code and BoltzTraP2 26.3.1"}, "notes": ["BoltzTraP2 interpolated the bands from 217 k-points that symmetry leaves distinct, and misses further points near the edges by about 2 meV.", "Each mass is that of one parabolic band with as many holes and the same conductivity or Seebeck coefficient.", "The values without an axis are for grains of all orientations side by side.", "While one sign of carrier conducts, the coefficient depends on how the relaxation time changes with energy, and not on its length. The second set of values has scattering in proportion to the density of states, which in doped crystals missed measurements by more, nearly always falling short, and sometimes had the wrong sign.", "Doping only moves the Fermi level in the static crystal's bands, which is crude at 10²¹ per cm³. Phonon drag and polarons are left out, and whether the crystal can be so doped or so heated isn't calculated.", "The remaining notes are on the crystal's structure and ground state.", "In a wide-gap oxide of Ti, V, Nb, Ta, Mo or W, the gap in r²SCAN is typically 0 to 15% below the measured edge of absorption, by our tests."], "caution": "Some of these results are doubtful; see the notes after them.", "structure": {"cell": {"a": 5.516, "c": 14.576}, "sites": [["Li", "3a", 0, 0, 0], ["Li", "9b", 0.0065, 0.3886, 0.4619], ["Li", "9b", 0.0151, 0.7278, 0.5645], ["Nb", "3a", 0, 0, 0.3477], ["O", "9b", 0.0486, 0.6771, 0.095], ["O", "9b", 0.0549, 0.3531, 0.932]], "relaxed_in": "r²SCAN", "starting_structure": "a calculated one from the Materials Project"}, "values": {"net_doping_per_cm3": [1e+18, 1e+19, 1e+20, 1e+21], "seebeck_coefficient_microvolt_per_K": {"300 K": [596, 399, 211, 91], "600 K": [748, 550, 356, 187], "900 K": [836, 638, 441, 253]}, "seebeck_coefficient_with_scattering_by_density_of_states_microvolt_per_K": {"300 K": [520, 323, 136, -19], "600 K": [645, 446, 250, 68], "900 K": [726, 528, 330, 139]}, "seebeck_coefficient_by_axis_microvolt_per_K": {"a": {"300 K": [626, 430, 248, 139], "600 K": [793, 595, 400, 223], "900 K": [864, 666, 468, 276]}, "c": {"300 K": [586, 389, 199, 63], "600 K": [724, 526, 332, 163], "900 K": [816, 618, 421, 236]}}, "conductivity_over_relaxation_time_1e18_per_ohm_m_s": {"300 K": [0.015, 0.15, 1.4, 7.6], "600 K": [0.0067, 0.067, 0.64, 5.0], "900 K": [0.0038, 0.038, 0.37, 3.3]}, "conductivity_over_relaxation_time_by_axis_1e18_per_ohm_m_s": {"a": {"300 K": [0.0056, 0.056, 0.53, 4.2], "600 K": [0.0035, 0.035, 0.34, 3.0], "900 K": [0.0024, 0.024, 0.23, 2.2]}, "c": {"300 K": [0.034, 0.34, 3.1, 14], "600 K": [0.013, 0.13, 1.2, 8.9], "900 K": [0.0066, 0.066, 0.65, 5.6]}}, "fermi_level_below_the_valence_band_top_eV": {"300 K": [-0.12, -0.06, 0.01, 0.1], "600 K": [-0.33, -0.21, -0.09, 0.04], "900 K": [-0.57, -0.4, -0.22, -0.03]}, "conductivity_mass_in_electron_masses": {"300 K": [1.9, 1.9, 2.0, 3.7], "600 K": [4.2, 4.2, 4.4, 5.6], "900 K": [7.4, 7.5, 7.6, 8.4]}, "seebeck_mass_in_electron_masses": {"300 K": [2.2, 2.2, 2.3, 3.2], "600 K": [3.6, 3.6, 3.7, 4.3], "900 K": [4.7, 4.7, 4.8, 5.0]}, "highest_power_factor_over_relaxation_time_1e10_W_per_m_K2_s": {"300 K": 6.7, "600 K": 17, "900 K": 21}, "doping_at_that_power_factor_per_cm3": {"300 K": 2e+20, "600 K": 1e+21, "900 K": 1e+21}, "seebeck_coefficient_at_that_power_factor_microvolt_per_K": {"300 K": 156, "600 K": 187, "900 K": 253}, "gap_of_these_bands_eV": 5.36}, "ground_state": {"method": "r²SCAN", "program": "dft", "energy_above_hull_meV_per_atom": 39, "magnetic_order": "none"}, "notes_on_the_results": {"notes": ["The bands are r²SCAN's, corrected by a fit to HSE06's own levels at 49 k-points. Near the edges the fit misses a point that is left out of it by about 1 meV, on average.", "The bands have a gap of 5.36 eV, against a gap of 4.26 eV in r²SCAN with spin–orbit coupling.", "Within 0.3 eV of their top, the valence bands have maxima at Γ (one valley), at a point near k = (0.21, −0.12, 0.26) (6 valleys, 0.18 eV lower) and at a point near k = (0, 0, 1) (2 valleys, 0.23 eV lower). Here k is in the reciprocal axes of the conventional cell. Valleys with a barrier of under 15 meV between them count as one.", "The highest power factor is sought among the dopings of 10¹⁷ to 10²¹ per cm³ that give the coefficient the carriers' own sign, and leave the Fermi level within 0.5 eV of the gap. At 600 and 900 K it is still rising at one of those limits."], "on_the_method": {"known_error": "In our only tests with gaps over 1 eV in r²SCAN, on three oxides and TiCoSb, whose gaps reach 2.2 eV, it fell short of all 14 measured coefficients, typically by a third."}}, "run_times": {"this_property": ["r²SCAN+SOC single point with band energies, 5 runs (14 atoms, 4×4×4 k-mesh): from 8 s (bands at 15 k-points) to 29 s (bands at 155 k-points) on 16 vCPUs (AMD EPYC), summing to 73 s.", "Gaussian-process model of a hybrid's correction to the bands, 3 runs: 2 to 3 s each on 4 vCPUs (AMD EPYC), summing to 7 s.", "HSE06+SOC single point with band energies, 2 runs (14 atoms, 50 k-points, light settings): 1.8 min (bands at 17 k-points) and 1.9 min (bands at 22 k-points) on 16 vCPUs (AMD EPYC).", "BoltzTraP2, band interpolation and Boltzmann transport (14 atoms, 22 bands, 217 irreducible k-points): 17 s on 4 vCPUs (AMD EPYC).", "BoltzTraP2, band interpolation and search for valleys (14 atoms, 22 bands, 217 irreducible k-points): 5 s on 4 vCPUs (AMD EPYC).", "Together these used 80 vCPU-minutes."]}}